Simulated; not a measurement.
{"formula": "Ca4Ru", "space_group": "Ibam", "property": "plasma frequency and Fermi velocity", "method": {"name": "r²SCAN+rVV10", "program": "The DFT code and BoltzTraP2 26.3.1", "known_error": "In our tests on 28 metals, its plasma frequencies missed the measured ones by 13% in the median and were mostly too high, most of all in the magnets Fe and FeSn, at 1.7 and 2.6 times the measured."}, "notes": ["BoltzTraP2 interpolated the bands from 2226 irreducible k-points. The sums over the Fermi surface are at 300 K, without spin–orbit coupling. The plasma frequency is Drude's, unscreened. All electrons are taken to have one mean free path λ, which isn't calculated. Correlations that make electrons heavier are left out."], "structure": {"cell": {"a": 7.249, "b": 14.322, "c": 6.469}, "sites": [["Ca", "8j", 0.1421, 0.1583, 0], ["Ca", "8j", 0.2024, 0.4279, 0], ["Ru", "4a", 0, 0, 0.25]], "relaxed_in": "r²SCAN+rVV10", "starting_structure": "a calculated one from the Alexandria database"}, "values": {"plasma_frequency_eV": 3.64, "rms_fermi_velocity_1e5_m_per_s": 4.72, "resistivity_times_mean_free_path_1e-16_ohm_m2": 18.4, "lowest_plasma_frequency_eV": 3.43, "highest_plasma_frequency_eV": 3.98, "resistivity_times_mean_free_path_along_best_axis_1e-16_ohm_m2": 15.8, "resistivity_times_mean_free_path_along_worst_axis_1e-16_ohm_m2": 20.1}, "ground_state": {"method": "r²SCAN+rVV10", "program": "dft", "energy_above_hull_meV_per_atom": 100, "magnetic_order": "none"}, "notes_on_the_results": {"notes": ["The plasma frequency is 3.98 eV along c, 3.48 along a and 3.43 along b, with a root mean square of 3.64. On their own k-mesh, these sums have 0.76 states per eV and atom at the Fermi level.", "The resistivity times λ is 15.8 × 10⁻¹⁶ Ω m² along c, 20.0 along a and 20.1 along b, with a harmonic mean of 18.4."]}, "run_times": {"this_property": ["r²SCAN+rVV10 single point with band energies, 10 runs (10 atoms, 128 k-points): from 8 s (bands at 48 k-points) to 47 s (bands at 1,113 k-points) on 16 vCPUs (AMD EPYC), summing to 4.2 min.", "BoltzTraP2, band interpolation and Boltzmann transport, 5 runs (10 atoms, 9 bands): from 2 s (48 irreducible k-points) to 24 s (2,226 irreducible k-points) on 4 vCPUs (Intel Xeon), summing to 37 s.", "Together these used 69 vCPU-minutes."]}}